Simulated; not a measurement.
{"formula": "BaLa2In2Se7", "space_group": "Pbam", "property": "relaxed structure and ground state", "method": {"name": "optB88-vdW", "program": "VASP 6.6.1", "in_general": "The crystal is relaxed with density functional theory in VASP, a plane-wave PAW code, using optB88-vdW, a nonlocal van der Waals functional, with spin. DFT starts from a learned potential's guess (PET-MAD or PET-OMat) where that lies near the starting structure, and from the starting structure too where the guess goes far. A few collinear magnetic orders are tried wherever a moment survives, and the relaxation keeps the starting symmetry unless such an order lowers it. All this is at 0 K, for perfectly ordered crystals, without zero-point energy, spin–orbit coupling or a Hubbard U. VASP gives the energies, forces and stresses, and our own optimiser moves the atoms and the cell, with the stress corrected for the finite cutoff."}, "structure": {"cell": {"a": 12.207, "b": 13.041, "c": 4.226}, "sites": [["Ba", "2a", 0, 0, 0], ["La", "4g", 0.1182, 0.3565, 0], ["In", "4h", 0.2138, 0.621, 0.5], ["Se", "2d", 0, 0.5, 0.5], ["Se", "4g", 0.1406, 0.7198, 0], ["Se", "4h", 0.0778, 0.1942, 0.5], ["Se", "4h", 0.2102, 0.9335, 0.5]], "relaxed_in": "optB88-vdW", "starting_structure": "a calculated one from the Open Quantum Materials Database", "before_relaxation": {"space_group": "Pbam", "cell": {"a": 12.231, "b": 13.044, "c": 4.237}, "sites": [["Ba", "2a", 0, 0, 0], ["La", "4g", 0.117, 0.3579, 0], ["In", "4h", 0.215, 0.6214, 0.5], ["Se", "2d", 0, 0.5, 0.5], ["Se", "4g", 0.1415, 0.7184, 0], ["Se", "4h", 0.0779, 0.1959, 0.5], ["Se", "4h", 0.2113, 0.9338, 0.5]]}}, "values": {"volume_Å3_per_atom": 28.03, "density_g_per_cm3": 5.91, "formation_energy_eV_per_atom": -1.516, "band_gap_eV": 0.66, "least_direct_gap_eV": 0.66, "magnetic_order": "none"}, "notes_on_the_results": {"notes": ["Relaxed BaLa₂In₂Se₇: space group Pbam, 24 atoms in the primitive cell, 28.03 Å³ per atom, 5.91 g/cm³", "Neighbours: Ba has 10 Se (4 at 3.43, 4 at 3.44 and 2 at 4.04 Å). La has 8 Se at 3.03 to 3.44 Å. In has 5 Se (4 at 2.62 to 2.72 and 1 at 3.05 Å). Se1 has 2 In at 3.05 Å and 4 La at 3.17 Å. Se2 has 2 In at 2.63 Å (107° apart), 2 La at 3.31 and 3.44 Å and 1 Ba at 4.04 Å. Se3 and Se4 have 1 In at 2.62 to 2.72 Å, 2 La at 3.03 to 3.14 Å and 2 Ba at 3.43 to 3.44 Å.", "Formation energy: −1.516 eV per atom, from bcc Ba (space group Im-3m), double hcp La (space group P6_3/mmc), tetragonal In (space group I4/mmm) and trigonal Se (space group P3_121).", "Magnetism: no moments survive from a start with parallel spins.", "Band gap (optB88-vdW): 0.66 eV, direct, at Γ."]}, "run_times": {"this_calculation": ["The learned potential PET-MAD, first guess at the structure, which DFT may not use (24 atoms): 11 s on 4 vCPUs (AMD EPYC).", "VASP, optB88-vdW single point, 2 runs (24 atoms): 2.1 min (6 k-points, spin-polarised, light settings) and 6.1 min (32 k-points) on 32 vCPUs (AMD EPYC).", "The learned potential PET-OMat, finite-difference Hessian to precondition DFT's relaxation (24 atoms): 9 s on 4 vCPUs (AMD EPYC).", "VASP, optB88-vdW relaxation (24 atoms, 20 k-points, 4 steps): 12 min on 32 vCPUs (AMD EPYC).", "VASP, optB88-vdW single point with band energies (24 atoms, 32 k-points, bands at 74 k-points): 20 min on 32 vCPUs (Intel Xeon).", "Together these used 21 vCPU-hours."]}}